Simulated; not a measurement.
{"formula": "Fe13Ge3", "space_group": "Pm-3m", "property": "lattice thermal conductivity", "of": {"temperature_K": 600}, "method": {"name": "the phonons' Boltzmann equation with three-phonon, four-phonon and isotope scattering but none by electrons or spins, and wave-like tunnelling between branches, on forces from r²SCAN", "program": "The DFT code, phono3py 4.13 and FourPhonon 1.3, with our own scripts for the force constants", "known_error": "In our test on six metals, against the lattice's part in published calculations that have the electrons' scattering, three came within 15% and three were about 2 to 4 times too high, and four carbides and nitrides that we checked for their high values were 4 to 9 times too high."}, "notes": ["The conductivity is a mean over directions, for the perfect lattice as it is at 0 K, whether or not that survives to this temperature.", "The force constants were fitted to the forces in 40 randomly displaced supercells, without the long-range forces of Born charges, which need a gap.", "The forces are those of the ferromagnetic state that was calculated, at 0 K. Heat that the spins carry is left out, and so is their scattering of phonons. That scattering would lower the lattice's part, above all where the spins are disordered.", "In r²SCAN the crystal has no gap, or one of under 0.1 eV. Heat that electrons carry, which is most of a good metal's, is left out, and so is their scattering of phonons. In our test, InAs, InSb and black phosphorus, whose calculated gaps are under 0.1 eV, came within 13% of their measured conductivities. Cu, TiC and θ-TaN came within 15% of the lattice's part in published calculations that have that scattering, but W was 4 times as high. Al was about 2 to 3.5 times as high as published even without it. TiN, HfN, TaC and NbC, which were checked for their high values, were 4 to 9 times as high as published lattice parts.", "The strongest bonds set the cubic forces' share, which says little of a loosely held atom.", "The carriers' medians are weighted by the heat that each mode carries, and that of the free path needn't be the product of the other two. These medians follow whichever modes still carry the heat, so more scattering can raise them.", "Branches are counted from the lowest at each wavevector.", "The phonons' mesh has 343 wavevectors, and a listed mode's share of the heat is that of all its equivalent wavevectors together. The modes nearest Γ also stand for the longer waves that the mesh misses, so their shares, and those of the lowest frequencies, depend on the mesh.", "Tunnelling between branches is in the conductivity, and is left out of the shares of the heat and of the medians. Tunnelling isn't calculated again for any figure in grains, with one isotope or without four-phonon scattering.", "The grains' walls are taken to scatter every phonon.", "This cell is nearly made up of copies of a smaller one, whose branches it folds together, so tunnelling's share isn't settled. In our test, on structures that a learned potential relaxed and with its forces, practically pure MgO, Si and AlN in cells of 16 to 64 atoms got 11 to 25% less conductivity than in their own cells, and up to 22% of it counted as tunnelling, against under 1%.", "The heat capacity and the diffusivity too are the vibrations' alone.", "The supercells' electrons are smeared by 0.2 eV, which weakens any anomaly that comes from the Fermi surface.", "Wavevectors q are in the reciprocal axes of the conventional cell.", "The remaining notes are on the crystal's structure and ground state.", "r²SCAN puts the magnetic metals Cr, Fe and Co too low in energy beside many of their compounds, so one that has been made can seem unstable, most of all where that element is among its competing phases.", "r²SCAN can give a metal moments that are too large, or that the real one lacks, and can choose the wrong order."], "values": {"conductivity_W_per_m_K": 3.8, "isotopically_pure_conductivity_W_per_m_K": 3.8, "conductivity_in_100_nm_grains_W_per_m_K": 3.6, "lattice_thermal_diffusivity_mm2_per_s": 1.1, "isochoric_heat_capacity_MJ_per_m3_K": 3.37, "heat_carriers": {"median_free_path_nm": 4.4, "median_speed_km_per_s": 3.1, "median_lifetime_ps": 1.4, "percent_of_heat_capacity_that_carries_half_the_heat": 3.1}, "frequency_below_which_heat_is_carried_cm-1": {"50%": 89, "90%": 231}, "percent_of_heat_by_frequency_cm-1": {"0 to 50": 21, "50 to 100": 37, "100 to 150": 14, "150 to 200": 14, "200 to 250": 8, "250 to 300": 5}, "percent_of_heat_by_branch": {"1": 19, "2": 16, "3": 16, "4": 3, "5": 6, "6": 2, "7 to 48": 38}, "modes_that_carry_the_most_heat": [{"branch": 3, "at": "q = (1/7, 0, 0)", "equivalent_wavevectors": 6, "frequency_cm-1": 37, "speed_km_per_s": 4.5, "lifetime_ps": 10, "percent_of_heat": 5.0}, {"branch": 3, "at": "q = (1/7, 1/7, 0)", "equivalent_wavevectors": 12, "frequency_cm-1": 66, "speed_km_per_s": 5.5, "lifetime_ps": 3.9, "percent_of_heat": 4.9}, {"branch": 1, "at": "q = (2/7, 1/7, 0)", "equivalent_wavevectors": 24, "frequency_cm-1": 36, "speed_km_per_s": 4.9, "lifetime_ps": 2.5, "percent_of_heat": 3.8}, {"branch": 5, "at": "q = (2/7, 1/7, 0)", "equivalent_wavevectors": 24, "frequency_cm-1": 98, "speed_km_per_s": 5.0, "lifetime_ps": 1.9, "percent_of_heat": 3.1}, {"branch": 2, "at": "q = (1/7, 1/7, 0)", "equivalent_wavevectors": 12, "frequency_cm-1": 42, "speed_km_per_s": 3.6, "lifetime_ps": 5.1, "percent_of_heat": 2.6}, {"branch": 1, "at": "q = (3/7, 1/7, 0)", "equivalent_wavevectors": 24, "frequency_cm-1": 68, "speed_km_per_s": 4.8, "lifetime_ps": 1.8, "percent_of_heat": 2.4}, {"branch": 7, "at": "q = (2/7, 1/7, 1/7)", "equivalent_wavevectors": 24, "frequency_cm-1": 112, "speed_km_per_s": 4.7, "lifetime_ps": 1.7, "percent_of_heat": 2.4}, {"branch": 1, "at": "q = (1/7, 0, 0)", "equivalent_wavevectors": 6, "frequency_cm-1": 30, "speed_km_per_s": 3.6, "lifetime_ps": 7.7, "percent_of_heat": 2.4}], "heat_capacity_weighted_anharmonic_linewidth_percent_of_frequency": 3.6, "cubic_forces_at_classical_thermal_displacements_percent_of_harmonic": 21, "four_phonon_percent_of_heat_carrying_phonons_scattering": 10, "tunnelling_percent_of_conductivity": null}, "structure": {"cell": {"a": 5.775}, "sites": [["Fe", "1a", 0, 0, 0], ["Fe", "1b", 0.5, 0.5, 0.5], ["Fe", "3c", 0, 0.5, 0.5], ["Fe", "8g", 0.2543, 0.2543, 0.2543], ["Ge", "3d", 0.5, 0, 0]], "relaxed_in": "r²SCAN", "starting_structure": "a calculated one from the Materials Project"}, "ground_state": {"method": "r²SCAN", "program": "dft", "energy_above_hull_meV_per_atom": 31, "magnetic_order": "ferromagnetic"}, "notes_on_the_results": {"notes": ["The conductivity would be 9% higher without four-phonon scattering, and 1% lower in the relaxation-time approximation.", "Our own correction for the longest sound waves, which phono3py's mesh samples poorly, gives 7% of the conductivity.", "A separate calculation of its harmonic spectrum, by frozen waves, found no imaginary mode at its own wavevectors."]}, "run_times": {"this_property": ["Drawing of randomly displaced supercells: 1 s on 4 vCPUs (Intel Xeon).", "r²SCAN single point, 42 runs (spin-polarised): from 3.4 min (48 atoms, 3×3×3 k-mesh) to 40 min (80 atoms, 25 k-points) on 16 vCPUs, summing to 12 h.", "r²SCAN single point, 2 runs (80 atoms, 72 k-points, spin-polarised): 44 to 46 min each on 32 vCPUs.", "phono3py and FourPhonon, phonon Boltzmann transport with three-phonon scattering and randomly sampled four-phonon processes, after a fit of force constants to given forces (16 atoms, 343 three-phonon q-points): 58 s on 16 vCPUs (AMD EPYC).", "Together these used 235 vCPU-hours."]}}